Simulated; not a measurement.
{"formula": "Si2BP", "space_group": "I-42d", "property": "infrared spectrum", "method": {"name": "r²SCAN, from the harmonic vibrations at Γ and the Born charges", "program": "dft", "known_error": "In our tests of r²SCAN on 200 measured infrared and Raman lines of 41 crystals, half of the frequencies were within 1.6% and nine in ten within 7%, soft ones worst, but no intensity was compared with a measurement."}, "notes": ["By symmetry, the optical modes are A1 + 3B1, seen in Raman spectra alone; 3B2 + 6E, seen in both Raman and infrared spectra; and 2A2, seen in neither.", "Only a few kinds of bond are examined in naming a mode's motion, so it may also stretch others.", "The lines are at their harmonic, transverse frequencies. Stability away from Γ wasn't calculated. Intensities are areas, averaged over directions and for a mole of the formula as it's written. A relative one has the largest as 100, and is null where symmetry forbids the line. Brackets give the direction of the field that is absorbed. Only the main shares of the kinetic energy are given."], "values": {"infrared_active_lines": 9, "strongest_line_cm-1": 733, "its_intensity_km_per_mol": 976, "total_intensity_km_per_mol": 2258, "highest_polar_longitudinal_frequency_cm-1": 795, "lines": [{"frequency_cm-1": 217, "symmetry": "E (⊥ c)", "relative_intensity": 0, "raman_active": true, "kinetic_energy": "Si 59%, P 38%"}, {"frequency_cm-1": 290, "symmetry": "B1", "relative_intensity": null, "raman_active": true, "kinetic_energy": "P 49%, Si 48%"}, {"frequency_cm-1": 294, "symmetry": "E (⊥ c)", "relative_intensity": 2, "raman_active": true, "kinetic_energy": "Si 81%"}, {"frequency_cm-1": 312, "symmetry": "B2 (∥ c)", "relative_intensity": 0, "raman_active": true, "kinetic_energy": "Si 62%, P 26%"}, {"frequency_cm-1": 399, "symmetry": "A1", "relative_intensity": null, "raman_active": true, "kinetic_energy": "Si 100%"}, {"frequency_cm-1": 407, "symmetry": "A2", "relative_intensity": null, "raman_active": false, "kinetic_energy": "Si 100%"}, {"frequency_cm-1": 431, "symmetry": "E (⊥ c)", "relative_intensity": 4, "raman_active": true, "kinetic_energy": "P 62%, Si 32%"}, {"frequency_cm-1": 449, "symmetry": "B1", "relative_intensity": null, "raman_active": true, "kinetic_energy": "P 51%, Si 48%"}, {"frequency_cm-1": 463, "symmetry": "B2 (∥ c)", "relative_intensity": 11, "raman_active": true, "kinetic_energy": "Si 57%, P 43%"}, {"frequency_cm-1": 471, "symmetry": "E (⊥ c)", "relative_intensity": 18, "raman_active": true, "kinetic_energy": "P 60%, Si 36%"}, {"frequency_cm-1": 489, "symmetry": "A2", "relative_intensity": null, "raman_active": false, "kinetic_energy": "Si 100%"}, {"frequency_cm-1": 653, "symmetry": "E (⊥ c)", "relative_intensity": 38, "raman_active": true, "kinetic_energy": "B 85%", "motion": "stretches Si–B"}, {"frequency_cm-1": 712, "symmetry": "B1", "relative_intensity": null, "raman_active": true, "kinetic_energy": "B 96%", "motion": "stretches Si–B"}, {"frequency_cm-1": 733, "symmetry": "E (⊥ c)", "relative_intensity": 100, "raman_active": true, "kinetic_energy": "B 79%, Si 21%", "motion": "stretches Si–B"}, {"frequency_cm-1": 764, "symmetry": "B2 (∥ c)", "relative_intensity": 58, "raman_active": true, "kinetic_energy": "B 76%, Si 24%", "motion": "stretches Si–B"}]}, "structure": {"cell": {"a": 4.966, "c": 9.861}, "sites": [["Si", "8d", 0.2011, 0.25, 0.125], ["B", "4a", 0, 0, 0], ["P", "4b", 0, 0, 0.5]], "relaxed_in": "r²SCAN", "starting_structure": "a calculated one from the Alexandria database"}, "ground_state": {"method": "r²SCAN", "program": "dft", "energy_above_hull_meV_per_atom": 38, "magnetic_order": "none"}, "notes_on_the_results": {"notes": ["The Born charges, as means over directions and each element's atoms, are 1.85 for Si, −2.22 for B and −1.47 for P.", "The remaining notes are on the crystal's structure and ground state.", "At its size, the gap in r²SCAN is typically 20 to 40% too narrow, by our tests, and can be under half the real one."]}, "run_times": {"this_property": ["r²SCAN DFPT Γ-point phonons, permittivity and Born charges with their ground state (8 atoms, 400 k-points, further k-points of its own for the field's response): 25 s on 16 vCPUs (AMD EPYC)."]}}